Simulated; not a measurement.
{"formula": "Cs10Po4S", "space_group": "I4/m", "property": "orbital make-up of the electronic states", "method": {"name": "r²SCAN+rVV10, with Löwdin's projections of the states", "program": "our DFT code", "known_error": "In our tests on 61 crystals, our DFT code and VASP agreed within 0.05 eV on a centre and 1 point on a share nine times in ten, but another choice of orbitals often changes a share by 10 to 60% of itself, and typically moves a centre by 0.1 eV, or by 0.3 for an early metal's d and 0.7 for a metal's p."}, "notes": ["Our DFT code projects the states on free atoms' orbitals, made orthogonal by Löwdin's method, and our own script averages over energy, so counts and shares are approximate.", "A shell's centre is the mean energy of the middle 80% of its filled states, over all its element's atoms, and its marks are the means around their 10% and 90% points. Its count includes its share of the bonds, so a formally empty shell has one too.", "Energies are from the valence-band top, and states are counted down to −17 eV. A shell may have gaps between its marks, so its centre is a mean and needn't be a level. Weight in a distant band can pull a mark far out, and the centre too.", "The shares of the highest filled and the lowest empty state are means over any states that are degenerate with them. Those within 0.3 eV can differ, since a flatter band nearby can outweigh that state.", "The empty d shell of Cs isn't projected on, so the other atoms' shares take in part of that weight.", "These states are calculated without spin–orbit coupling, which would split Cs 5p and Po 6p.", "The remaining notes are on the crystal's structure and ground state.", "Nearly all the compounds of Po from which the hull is built are copies of like elements' compounds, so a missing competing phase is likelier than usual.", "Without spin–orbit coupling, the gap in r²SCAN+rVV10 of a compound of Pb, Bi or Po can be far wider than the real one, as it is in PbTe and Bi₂Te₃.", "With spin–orbit coupling a gap in r²SCAN+rVV10 is usually too narrow, so it needn't be nearer the real one than the gap without."], "caution": "Some of these results are doubtful; see the notes after them.", "structure": {"cell": {"a": 13.949, "c": 8.857}, "sites": [["Cs", "4d", 0, 0.5, 0.25], ["Cs", "16i", 0.0938, 0.1885, 0.2332], ["Po", "8h", 0.2047, 0.3984, 0], ["S", "2a", 0, 0, 0]], "relaxed_in": "r²SCAN+rVV10", "starting_structure": "a guess, made by putting other elements into another crystal's structure, with its cell estimated from like compounds, by learned potentials and a fit to DFT's volumes"}, "values": {"filled_shells": {"Cs 5p": {"electrons_per_atom": 6.0, "centre_eV": -8.67, "lower_mark_eV": -9.0, "upper_mark_eV": -8.4}, "Po 6p": {"electrons_per_atom": 5.3, "centre_eV": -0.27, "lower_mark_eV": -0.6, "upper_mark_eV": -0.1}, "S 3p": {"electrons_per_atom": 5.4, "centre_eV": -0.41, "lower_mark_eV": -0.6, "upper_mark_eV": -0.1}}, "shares_within_0.3_eV_of_the_valence_band_top_percent": {"Po 6p": 83, "S 3p": 9, "the rest": 8}, "shares_within_0.3_eV_of_the_conduction_band_bottom_percent": {"Po 6p": 3, "the rest": 96}, "shares_of_the_highest_filled_state_percent": {"Po 6p": 83, "S 3p": 12, "the rest": 5}, "shares_of_the_lowest_empty_state_percent": {"the rest": 100}}, "ground_state": {"method": "r²SCAN+rVV10", "program": "our DFT code", "energy_above_hull_meV_per_atom": 34, "magnetic_order": "none"}, "notes_on_the_results": {"notes": ["The highest energy at which Cs 5p holds most of the states is −8.33 eV, and the next band begins 7.55 eV above that.", "The rest of the states lies in shells that aren't named, such as most elements' outer s, or in no orbital, as between the atoms. At the conduction-band bottom it is so large that the named shells are a poor description. Most metals' empty p shells aren't projected on, so their neighbours' counts and shares take in part of that weight."]}, "run_times": {"this_property": ["Our DFT code, r²SCAN+rVV10 single point with density of states (15 atoms, 4×4×4 k-mesh, 8×8×8 k-mesh for the density of states): 1.8 min on 16 vCPUs (Intel Xeon)."]}}